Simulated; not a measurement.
{"formula": "La5Rh2Bi", "space_group": "I4/mcm", "property": "relaxed structure and formation energy", "method": {"name": "r²SCAN", "program": "dft", "known_error": "On alloys and other crystals with few anions or none in our tests, it missed measured formation enthalpies by 0.05 eV per atom and volumes by 1.5% on average. Its competing phases and elements may have used any of our builds. Put on one zero, their energies agreed within 0.13 meV per atom in nine of ten, but about one magnetic run in fifty ended in another state."}, "notes": ["The values with spin–orbit coupling rest on a further run, with no atom moved and the spins started along c. All the others leave it out.", "The hull is built from a list of measured and predicted phases of these elements, in the same method. Most of those were relaxed by a learned potential and then loosely by DFT, which in a few left the potential's cell as it was.", "In our tests the cohesive energies of 22 transition metals missed by 0.4 eV per atom on average, and a compound carries its elements' errors in proportion.", "Without spin–orbit coupling, which lowers free atoms of Tl, Pb, Bi and Po, the cohesive energy is too high.", "The states at the Fermi level are averaged over about 0.1 eV.", "A label such as La1 counts that element's sites, in the structure's order.", "The formation energy is relative to double hcp La, fcc Rh and rhombohedral Bi.", "Our list of phases has no other structure of this formula, so none was compared."], "caution": "Some of these results are doubtful; see the notes after them.", "values": {"formation_energy_eV_per_atom": -0.764, "energy_above_hull_meV_per_atom": 40, "cohesive_energy_eV_per_atom": 4.87, "band_gap_eV": 0.0, "states_at_fermi_level_per_eV_per_atom": 0.74, "unenhanced_sommerfeld_coefficient_mJ_per_K2_per_mol_of_atoms": 1.75, "density_g_per_cm3": 7.77, "volume_Å3_per_atom": 29.63, "magnetic_order": "ferromagnetic", "kind_of_order_is_decided_in_this_method": false, "net_moment_μB_per_formula_unit": 0.63, "formation_energy_with_spin_orbit_eV_per_atom": -0.757, "band_gap_with_spin_orbit_eV": 0.0, "states_at_fermi_level_with_spin_orbit_per_eV_per_atom": 0.73, "dimensions_of_bonding": 3, "is_polar": false, "nearest_neighbours_Å": {"La–Rh": 2.94, "La–Bi": 3.51}, "neighbours": {"La1": "4 Rh at 3.13 Å, 2 Bi at 3.53 Å and 8 La at 3.62 Å", "La2": "3 Rh (1 at 2.94 and 2 at 3.13 Å), 2 Bi at 3.51 Å and 5 La at 3.61 to 3.96 Å", "Rh": "8 La (2 at 2.94 and 6 at 3.13 Å) and 1 Rh at 3.44 Å", "Bi": "10 La (8 at 3.51 and 2 at 3.53 Å)"}, "lowest_mixture_of_other_formulas": [{"formula": "La3RhBi", "space_group": "Pnma", "share_of_atoms": 0.625, "formation_energy_eV_per_atom": -0.918, "structure_is_from": "Alexandria"}, {"formula": "La7Rh3", "space_group": "P6_3mc", "share_of_atoms": 0.208, "formation_energy_eV_per_atom": -0.572, "structure_is_from": "the Materials Project"}, {"formula": "La5Rh3", "space_group": "P-1", "share_of_atoms": 0.167, "formation_energy_eV_per_atom": -0.67, "structure_is_from": "Alexandria"}], "energy_above_that_mixture_meV_per_atom": 40}, "structure": {"cell": {"a": 8.192, "c": 14.131}, "sites": [["La", "4c", 0, 0, 0], ["La", "16l", 0.1559, 0.6559, 0.1332], ["Rh", "8h", 0.3514, 0.8514, 0], ["Bi", "4a", 0, 0, 0.25]], "relaxed_in": "r²SCAN", "before_relaxation": {"source": "a calculated one from the Alexandria database", "space_group": "I4/mcm", "cell": {"a": 8.205, "c": 14.081}, "sites": [["La", "4c", 0, 0, 0], ["La", "16l", 0.1567, 0.6567, 0.1341], ["Rh", "8h", 0.355, 0.855, 0], ["Bi", "4a", 0, 0, 0.25]]}}, "notes_on_the_results": {"notes": ["DFT reaches this structure both by itself and after a learned potential has taken the relaxation's first steps. No distortion of lower symmetry was looked for, except any that an order of spins or orbitals brings, so the crystal may be unstable against one.", "The magnetic order is undecided, since the lowest states are too close to rank with confidence. DFT often gives a metal weak moments that the real one lacks, so this one's may not be real."]}, "run_times": {"relaxation_and_ground_state": ["The learned potential PET-MAD, first guess at the structure, which DFT may not use (16 atoms): 11 s on 4 vCPUs (AMD EPYC).", "r²SCAN single point, 9 runs (16 atoms): from 32 s (75 k-points, light settings) to 5.7 min (75 k-points, spin-polarised, light settings) on 4 vCPUs (Intel Xeon), summing to 15 min.", "r²SCAN single point, 4 runs (16 atoms, spin-polarised): from 34 s to 66 s (both of those: 75 k-points, light settings) on 16 vCPUs (AMD EPYC), summing to 3.0 min.", "r²SCAN relaxation, 3 runs (16 atoms): from 10 s (5×5×5 k-mesh, 3 steps) to 68 s (5×5×5 k-mesh, spin-polarised, 7 steps) on 16 vCPUs (AMD EPYC), summing to 96 s.", "r²SCAN single point with band energies (16 atoms, 200 k-points, bands at 61 k-points, spin-polarised): 53 s on 16 vCPUs (AMD EPYC).", "r²SCAN single point with density of states (16 atoms, 75 k-points, 600-point k-mesh for the density of states, spin-polarised): 56 s on 16 vCPUs (Intel Xeon).", "r²SCAN+SOC single point with density of states (16 atoms, 75 k-points, 600-point k-mesh for the density of states): 2.2 min on 16 vCPUs (AMD EPYC).", "Together these used 3.3 vCPU-hours."]}}